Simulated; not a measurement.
{"material": "amorphous Hf₅₃Ti₁₉Ta₁₈Zr₁₀ oxide", "family": "amorphous high-κ oxides", "design": {"base": "Hf", "second": "Zr", "second_percent": 10, "third": "Ti", "third_percent": 19, "fourth": "Ta", "fourth_percent": 18, "nitrogen": 0}, "nominal_atomic_percent": {"Hf": 17.15, "O": 67.64, "Ta": 5.83, "Ti": 6.15, "Zr": 3.24}, "method": "One cell of this glass, which learned potentials quenched from the melt and DFT then relaxed. One cell's values scatter about the glass's. Springs kept the hot anions from pairing. So fast a quench leaves more disorder than a real glass has, and the composition may really crystallise or unmix. VASP then calculated the cells in r²SCAN+rVV10 at one k-point, without spin. A cell counts as relaxed if no force is over 0.15 eV/Å. A learned potential proposes how the ions follow a strain or a field, and directions in which it slides are pinned. That can leave one cell's modulus a fifth too high. The moduli are Voigt's averages, an upper bound. Neighbours are counted within 1.32 times the cation's usual distance to its three nearest anions, and their means are over the cations. The mean bond length averages each kind of bond's median. The formation energy is from the elements' crystals and molecules, whose runs had their own cutoff and k-meshes, with no correction. The electrons' responses are plain r²SCAN's. The spectrum is of independent electrons on a finer mesh, with the empty bands raised by HSE06's shift. Tauc's line is fitted where α is 30,000 to 200,000 per cm, and no gap is given where it ends well below the cells' lowest transitions. The index is at 633 nm, from ε∞ in a finite field, with that spectrum's dispersion.", "check_against_measurements": {"summary": "Against measurements on dense films and bulk glasses of oxides and oxynitrides, this method's mean error, and its root-mean-square error in a change, were: density 1% low and 5% (45 cases); Young's modulus 18% low and 21% (29 cases); index 1% high and 3% (34 cases); dielectric constant κ 3% low and 37% (76 cases); Tauc gap 13% low and 23% (31 cases, and 1 with no value). Over amorphous materials of all sorts, they were 1% high and 2% for 50 bond lengths, and 1% high and 13% for 53 coordination numbers. No formation energy or thermal conductivity was compared.", "properties": {"density": {"bar": "met", "least_change_taken_as_resolved": "12%"}, "Young's modulus": {"bar": "missed, with an error in a change of 21% (23% among films), against a bar of 11% and 64% for predicting no change", "least_change_taken_as_resolved": "26%"}, "refractive index": {"bar": "missed, with an error in a change of 4.1% among films, against a bar of 3.5% and 19% for predicting no change", "least_change_taken_as_resolved": "7%"}, "dielectric constant κ": {"bar": "missed, with an error in a change of 37% (45% among films), against a bar of 15% and 90% for predicting no change", "least_change_taken_as_resolved": "57%"}, "Tauc gap": {"bar": "missed, with an error in a change of 23%, against a bar of 9% and 39% for predicting no change", "least_change_taken_as_resolved": "26%"}, "mean bond length": {"bar": "missed, with an error in a change of 2.7% among films, against a bar of 2% and 22% for predicting no change", "least_change_taken_as_resolved": "4%"}, "mean coordination number": {"bar": "missed, with an error in a change of 13% (15% among films), against a bar of 10% and 69% for predicting no change", "least_change_taken_as_resolved": "17%"}}}, "atoms_in_the_cell": {"Hf": 17, "O": 67, "Ta": 6, "Ti": 6, "Zr": 3}, "density_g_per_cm3": 7.778, "youngs_modulus_gpa": 100.233, "mean_coordination": 6.188, "mean_bond_length_angstrom": 2.056, "formation_energy_ev_per_atom": -3.49, "bulk_modulus_gpa": 105.519, "shear_modulus_gpa": 37.353, "failures": [], "structure_from_the_learned_potential": {"cubic_cell_side_angstrom": 10.726, "positions_angstrom": {"Hf": [[4.692, 1.85, 9.445], [4.122, 0.183, 5.317], [9.201, 0.259, 4.61], [1.393, 5.731, 6.565], [6.929, 10.542, 7.412], [2.126, 7.027, 10.081], [1.596, 8.791, 5.389], [6.35, 2.826, 3.319], [7.037, 6.991, 9.024], [4.247, 5.337, 1.446], [8.338, 0.193, 1.518], [2.264, 10.677, 0.353], [9.673, 4.32, 8.953], [8.976, 5.229, 3.248], [3.364, 8.217, 2.558], [10.617, 2.585, 1.415], [0.028, 8.513, 2.538]], "O": [[6.516, 9.996, 1.021], [5.658, 7.034, 5.504], [5.523, 3.803, 9.654], [8.003, 9.907, 3.383], [2.598, 8.894, 9.609], [1.97, 6.667, 1.309], [9.618, 2.79, 7.638], [4.959, 4.861, 6.881], [8.435, 0.798, 6.455], [5.412, 1.347, 6.575], [10.568, 1.782, 5.219], [3.444, 5.304, 10.339], [3.692, 3.127, 8.083], [4.904, 6.777, 8.425], [1.337, 3.722, 6.885], [5.471, 8.572, 3.045], [0.015, 9.625, 4.244], [10.36, 6.571, 2.704], [8.334, 5.511, 9.849], [7.052, 4.71, 3.86], [1.458, 1.487, 1.221], [7.543, 6.059, 7.233], [8.413, 4.076, 1.619], [1.654, 7.62, 3.647], [2.94, 7.334, 6.281], [6.234, 6.044, 0.112], [6.185, 0.74, 8.972], [0.404, 10.247, 9.749], [0.154, 7.444, 10.043], [8.509, 8.898, 5.836], [2.671, 4.226, 2.063], [2.353, 5.829, 8.345], [3.289, 9.402, 4.298], [3.151, 2.156, 5.53], [4.409, 7.464, 0.911], [8.92, 7.831, 8.322], [0.142, 7.189, 5.665], [5.758, 3.995, 1.657], [6.889, 1.604, 1.782], [8.626, 10.296, 8.826], [8.098, 3.064, 9.713], [5.028, 1.083, 3.592], [0.072, 3.512, 10.304], [9.408, 4.28, 5.025], [7.633, 7.115, 2.614], [3.032, 0.684, 9.312], [7.787, 8.176, 10.438], [5.15, 3.725, 4.765], [4.444, 1.615, 0.66], [3.749, 6.266, 3.143], [0.102, 4.159, 2.699], [7.895, 2.047, 4.367], [2.042, 0.067, 5.987], [9.695, 1.118, 2.734], [1.83, 5.095, 4.736], [7.163, 3.591, 6.521], [3.82, 10.043, 1.519], [1.573, 9.196, 1.588], [0.916, 8.908, 7.361], [5.779, 9.61, 5.706], [6.327, 8.66, 7.974], [10.275, 5.683, 7.533], [9.559, 9.275, 1.058], [0.862, 1.077, 7.923], [8.152, 6.53, 4.973], [9.429, 1.297, 0.239], [3.767, 9.665, 7.228]], "Ta": [[4.688, 8.014, 6.912], [9.17, 7.193, 6.565], [1.317, 1.98, 6.318], [6.533, 5.198, 5.666], [1.602, 5.5, 2.941], [7.156, 4.231, 0.126]], "Ti": [[5.242, 0.444, 1.783], [9.682, 8.779, 9.884], [1.951, 10.074, 8.179], [8.746, 2.879, 5.903], [4.612, 2.99, 6.357], [4.103, 4.912, 8.671]], "Zr": [[6.404, 7.921, 1.247], [9.77, 1.122, 9.001], [7.022, 8.279, 4.31]]}}, "structure_relaxed_by_dft": {"cubic_cell_side_angstrom": 10.709, "positions_angstrom": {"Hf": [[4.695, 1.817, 9.384], [4.09, 0.225, 5.287], [9.237, 0.279, 4.599], [1.381, 5.733, 6.528], [6.934, 10.497, 7.376], [2.153, 7.025, 10.102], [1.618, 8.832, 5.357], [6.379, 2.846, 3.302], [6.967, 6.954, 8.985], [4.232, 5.273, 1.435], [8.384, 0.194, 1.519], [2.52, 0.053, 0.475], [9.69, 4.338, 8.961], [8.933, 5.246, 3.232], [3.393, 8.179, 2.602], [10.664, 2.579, 1.431], [0.124, 8.475, 2.458]], "O": [[6.578, 9.937, 1.07], [5.639, 7.013, 5.497], [5.525, 3.718, 9.684], [7.948, 9.967, 3.416], [2.614, 8.917, 9.727], [1.834, 6.771, 1.323], [9.593, 2.827, 7.635], [4.936, 4.869, 6.869], [8.437, 0.817, 6.453], [5.429, 1.271, 6.592], [10.508, 1.867, 5.202], [3.423, 5.297, 10.322], [3.719, 3.122, 8.068], [4.825, 6.797, 8.402], [1.346, 3.729, 6.87], [5.503, 8.443, 3.05], [10.681, 9.548, 4.178], [10.369, 6.544, 2.74], [8.282, 5.476, 9.808], [7.001, 4.759, 3.831], [1.535, 1.501, 1.296], [7.53, 6.009, 7.221], [8.335, 4.048, 1.655], [1.666, 7.606, 3.659], [2.9, 7.292, 6.289], [6.202, 5.988, 0.13], [6.187, 0.682, 8.978], [0.375, 10.239, 9.704], [0.178, 7.46, 9.979], [8.459, 8.913, 5.91], [2.552, 4.242, 1.927], [2.322, 5.812, 8.341], [3.418, 9.267, 4.366], [3.235, 2.192, 5.591], [4.371, 7.396, 0.919], [8.869, 7.798, 8.317], [0.147, 7.215, 5.676], [5.702, 3.923, 1.654], [6.903, 1.616, 1.718], [8.611, 10.276, 8.825], [8.152, 3.019, 9.708], [5.075, 1.088, 3.575], [0.114, 3.547, 10.318], [9.286, 4.349, 5.09], [7.702, 7.107, 2.589], [2.999, 0.694, 9.26], [7.755, 8.121, 10.41], [5.147, 3.716, 4.739], [4.332, 1.451, 0.612], [3.675, 6.185, 3.117], [0.037, 4.138, 2.741], [7.907, 2.066, 4.353], [1.972, 0.18, 5.559], [9.716, 1.122, 2.739], [1.777, 5.06, 4.711], [7.043, 3.526, 6.512], [3.977, 9.952, 1.613], [1.686, 9.322, 1.671], [0.92, 9.021, 7.28], [5.761, 9.578, 5.707], [6.274, 8.636, 7.961], [10.26, 5.698, 7.534], [9.548, 9.241, 1.055], [0.842, 1.059, 7.815], [8.135, 6.568, 4.963], [9.495, 1.29, 0.251], [3.632, 9.686, 7.119]], "Ta": [[4.636, 8.059, 6.853], [9.16, 7.177, 6.552], [1.337, 1.986, 6.247], [6.523, 5.208, 5.659], [1.553, 5.507, 2.93], [7.132, 4.176, 0.109]], "Ti": [[5.333, 0.439, 1.796], [9.607, 8.741, 9.848], [1.821, 10.044, 8.401], [8.705, 2.882, 5.922], [4.729, 2.989, 6.372], [4.007, 4.931, 8.617]], "Zr": [[6.406, 7.858, 1.256], [9.74, 1.148, 8.97], [7.034, 8.3, 4.322]]}}, "run_times": ["melt and quench on the learned potential PET-MAD-S 1.6 (with VASP's single points, to correct its pressure), 6 runs (99 to 102 atoms): 5,203 to 6,144 s each on 4 vCPUs (AMD EPYC).", "r²SCAN+rVV10 relaxation in VASP, 6 runs (99 to 102 atoms): 461 to 2,030 s each on 16 vCPUs (AMD EPYC, Intel Xeon).", "r²SCAN response to a field in VASP, 4 runs (99 to 102 atoms): 1,815 to 2,434 s each on 16 vCPUs (AMD EPYC, Intel Xeon).", "r²SCAN+rVV10 force constants in VASP, 4 runs (99 to 102 atoms): 952 to 1,127 s each on 16 vCPUs (AMD EPYC).", "r²SCAN+rVV10 elastic constants in VASP, 6 runs (99 to 102 atoms): 940 to 3,419 s each on 16 vCPUs (AMD EPYC, Intel Xeon).", "HSE06 levels in VASP, 4 runs (99 to 102 atoms): 193 to 335 s each on 16 vCPUs (AMD EPYC, Intel Xeon).", "r²SCAN optical spectrum in VASP, 4 runs (99 to 102 atoms): 650 to 1,174 s each on 16 vCPUs (AMD EPYC, Intel Xeon)."]}